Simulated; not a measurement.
{"formula": "BaSrSn2Se4", "space_group": "P2/m", "property": "effective masses", "method": {"name": "r²SCAN+rVV10 without spin–orbit coupling or phonons, as the bare bands' conductivity masses, averaged over each edge's carriers at 300 K", "program": "The DFT code and BoltzTraP2 26.3.1", "known_error": "In our tests against HSE06 with spin–orbit coupling, r²SCAN's mean masses were 8% off for the electrons of 12 semiconductors and 13% off for the holes of nine, which were mostly too light."}, "notes": ["A carrier's mass is the harmonic mean over directions.", "The distance to the next band is the least at one k-point, among the states within 0.1 eV of the edge.", "Spin–orbit coupling on its heavy atoms can change the masses markedly.", "Coordinates of k are in the reciprocal axes of the conventional cell.", "The remaining notes are on the crystal's structure and ground state.", "The gap in r²SCAN+rVV10 is typically 20 to 30% too narrow, by our tests."], "structure": {"cell": {"a": 7.642, "b": 4.406, "c": 7.652, "beta": 109.38}, "sites": [["Ba", "1a", 0, 0, 0], ["Sr", "1e", 0.5, 0.5, 0], ["Sn", "1f", 0, 0.5, 0.5], ["Sn", "1g", 0.5, 0, 0.5], ["Se", "2m", 0.2537, 0, 0.74], ["Se", "2n", 0.2622, 0.5, 0.2644]], "relaxed_in": "r²SCAN+rVV10", "starting_structure": "a calculated one from the Alexandria database"}, "values": {"electron_mass_mₑ": 0.28, "electron_masses_by_direction_mₑ": {"along a": 0.21, "along b": 0.21, "normal to the ab plane": 0.75}, "electron_density_of_states_mass_mₑ": 0.3, "effective_density_of_conduction_states_at_300_K_per_cm3": 4.1e+18, "conduction_bottom_at": "zone-boundary point k = (0, 0, 0.5)", "distance_to_the_next_conduction_band_eV": 0.87, "hole_mass_mₑ": 0.5, "hole_masses_by_direction_mₑ": {"at 8° from the normal to the ab plane": 0.4, "at 8° from a": 0.52, "along b": 0.64}, "hole_density_of_states_mass_mₑ": 0.7, "effective_density_of_valence_states_at_300_K_per_cm3": 1.5e+19, "valence_top_at": "zone-boundary point k = (0, 0, 0.5)", "distance_to_the_next_valence_band_eV": 0.37}, "ground_state": {"method": "r²SCAN+rVV10", "program": "dft", "energy_above_hull_meV_per_atom": 104, "magnetic_order": "none"}, "run_times": {"this_property": ["r²SCAN+rVV10 single point with band energies, 5 runs (8 atoms, 36 k-points): from 8 s (bands at 72 k-points) to 13 s (bands at 320 k-points) on 16 vCPUs (AMD EPYC), summing to 53 s.", "r²SCAN+rVV10 single point with band energies (8 atoms, 36 k-points, bands at 26 k-points): 10 s on 4 vCPUs (AMD EPYC).", "BoltzTraP2, band interpolation and Boltzmann transport (8 atoms, 3 bands, 602 irreducible k-points): 25 s on 4 vCPUs (AMD EPYC).", "Together these used 16 vCPU-minutes."]}}